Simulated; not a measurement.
{"formula": "C5H6N2O4", "space_group": "P-1", "property": "Bader charges", "method": {"name": "r²SCAN+rVV10, with Bader's analysis of the density", "program": "our DFT code", "known_error": "In our tests on over 100 crystals, our DFT code's and VASP's mean charges of an element differed by 0.01 e in the median, and by about 0.3 e at most, in perchlorates, where our DFT code's match a calculation with all the electrons."}, "notes": ["Sites are numbered by element in the order of the structure's list, and are given only where an element's atoms differ by 0.05 e or more.", "A Bader charge is not an oxidation state: in a salt it's usually smaller, and in an alloy it also counts how the atoms share the space.", "Our own script averages the atoms' charges, and gives any maximum of the density on a bond between two like atoms of a non-metal or metalloid to those atoms.", "The remaining notes are on the crystal's structure and ground state.", "In a crystal of molecules, the gap in r²SCAN+rVV10 was typically 35 to 45% narrower than by G₀W₀ in our tests."], "caution": "The crystal's structure or ground state is in some doubt; see the notes after the results.", "values": {"mean_charges_e": {"C": 0.89, "H": 0.38, "O": -1.25, "N": -0.85}, "charges_of_unlike_sites_e": {"C1": 0.48, "C2": 0.44, "C3": 0.02, "C4": 1.79, "C5": 1.7, "H1": 0.18, "H2": 0.58, "H3": 0.15, "H4": 0.66, "H5": 0.58, "H6": 0.11, "O1": -1.28, "O2": -1.22, "O3": -1.23, "O4": -1.26}, "mean_basin_volumes_Å3": {"C": 8.1, "H": 3.8, "O": 16.6, "N": 12.1}}, "structure": {"cell": {"a": 3.505, "b": 9.761, "c": 10.253, "alpha": 117.59, "beta": 93.87, "gamma": 94.75}, "sites": [["C", "2i", -0.0181, 0.2541, 0.1658], ["C", "2i", 0.1078, 0.5069, 0.3213], ["C", "2i", 0.1543, 0.361, 0.3073], ["C", "2i", 0.2884, 0.177, 0.7443], ["C", "2i", 0.4371, 0.0296, 0.7382], ["H", "2i", 0.0478, 0.8711, 0.8915], ["H", "2i", 0.192, 0.4314, 0.8322], ["H", "2i", 0.1937, 0.6235, 0.4105], ["H", "2i", 0.1658, 0.9164, 0.5418], ["H", "2i", 0.314, 0.7042, 1.0025], ["H", "2i", 0.2967, 0.3333, 0.3868], ["O", "2i", 0.0713, 0.1618, 0.6363], ["O", "2i", 0.3277, 0.8992, 0.6145], ["O", "2i", 0.3584, 0.9658, 0.1593], ["O", "2i", 0.3993, 0.3023, 0.8616], ["N", "2i", 0.081, 0.5136, 0.8055], ["N", "2i", 0.1574, 0.6664, 0.8989]], "relaxed_in": "r²SCAN+rVV10", "starting_structure": "a measured one from the Crystallography Open Database"}, "ground_state": {"method": "r²SCAN+rVV10", "program": "our DFT code", "energy_above_hull_meV_per_atom": 210, "magnetic_order": "none"}, "notes_on_the_results": {"notes": ["The remaining notes are on the crystal's structure and ground state.", "Its volume ends 8% smaller and its cell's a ends 6% shorter than in the measured structure from which it began. The calculation leaves out thermal and zero-point expansion.", "Another structure of this formula, a measured one (COD 2014996) in space group Pnma, made of separate C₅H₆O₄N₂ molecules, lies 47 meV per atom below the crystal."]}, "run_times": {"this_property": ["Our DFT code, r²SCAN+rVV10 single point with Bader charges (34 atoms, 144 k-points): 11 s on 16 vCPUs (AMD EPYC)."]}}